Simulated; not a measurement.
{"series": "A molecule breaks one of a surface atom's bonds (the etchant: HF; the proton's relay: HF; the surface: amorphous SiO₂ with 4.1 OH per nm²; the site: 1; the bond: to *O (a back bond); the atom's bonds to the solid: 3)", "what_changes": "the atom's end groups", "about": "These values are gathered from the members' own records, and the series may have further members that aren't given here. A pair of members is compared in the methods that have both. The methods disagree on it if two put it in opposite orders, each by more than any stated margin, and it's otherwise too close to tell if one is within that margin. Signs are counted likewise. A percentage is null where the mean size is within the margin. Agreement between methods doesn't show that they're right.", "quantities": [{"quantity": "the adsorption energy, in eV", "methods_and_checks": ["Plane-wave PAW DFT on slabs in the DFT code, with no zero-point terms. A learned potential proposed the structures, r²SCAN+rVV10 converged them, and any other method is a single point on those. Where 17 saddles from the same search were set against experiments, mostly for small molecules on silicon and metals, r²SCAN+rVV10's energy from the gas was off by 0.38 eV on average (70% of their mean size), and too low in 16. Against seven measured activation energies of eliminations from silanes, halodisilanes and germanes in the gas, r²SCAN+rVV10 with zero-point terms was off by 0.18 eV on average (8%), and missed our mark on the changes between like reactions (0.28 eV off, or about 100% of their mean size). On those molecules ωB97M-V (7%) and CCSD(T) (5%) met our marks. The highest step of one atom's removal didn't predict the measured activation energies of eight whole etches of Si and SiO₂, and missed our mark. Three of those, all by halogens or their atoms, had a stage for which no path to a stable product was found, and the other five were off by 0.8 eV on average (about 80%). RPBE has no dispersion term, so can put a state that dispersion binds, as it does a large adsorbed molecule, far too high. The methods' agreement is therefore also counted without it. A value “on a cluster” is a hybrid's on the slab, corrected to the named method on a cluster that is cut from it, and so isn't independent of that hybrid's."], "members": [{"member": "(OH)", "note": "Its own record lists a doubt.", "r²SCAN+rVV10": -1.47, "CCSD(T) on a cluster": -1.24, "HSE06-D3(BJ)": -1.36, "rev-vdW-DF2": -1.37, "RPBE": -0.82, "ωB97M-V": -1.27}, {"member": "F", "note": "Its own record lists a doubt. It counts from a form of the surface 0.24 eV below the prepared one.", "CCSD(T) on a cluster": -1.0, "HSE06-D3(BJ)": -0.95, "rev-vdW-DF2": -0.96, "RPBE": -0.42, "ωB97M-V": -1.02}]}, {"quantity": "the reaction energy, in eV", "methods_and_checks": ["Plane-wave PAW DFT on slabs in the DFT code, with no zero-point terms. A learned potential proposed the structures, r²SCAN+rVV10 converged them, and any other method is a single point on those. Where 17 saddles from the same search were set against experiments, mostly for small molecules on silicon and metals, r²SCAN+rVV10's energy from the gas was off by 0.38 eV on average (70% of their mean size), and too low in 16. Against seven measured activation energies of eliminations from silanes, halodisilanes and germanes in the gas, r²SCAN+rVV10 with zero-point terms was off by 0.18 eV on average (8%), and missed our mark on the changes between like reactions (0.28 eV off, or about 100% of their mean size). On those molecules ωB97M-V (7%) and CCSD(T) (5%) met our marks. The highest step of one atom's removal didn't predict the measured activation energies of eight whole etches of Si and SiO₂, and missed our mark. Three of those, all by halogens or their atoms, had a stage for which no path to a stable product was found, and the other five were off by 0.8 eV on average (about 80%). RPBE has no dispersion term, so can put a state that dispersion binds, as it does a large adsorbed molecule, far too high. The methods' agreement is therefore also counted without it. A value “on a cluster” is a hybrid's on the slab, corrected to the named method on a cluster that is cut from it, and so isn't independent of that hybrid's."], "members": [{"member": "(OH)", "note": "Its own record lists a doubt. It's to the lowest product found, which is at another bond or site than the path. The path's own is -0.21 eV in r²SCAN+rVV10. ", "r²SCAN+rVV10": -1.66, "CCSD(T) on a cluster": -1.56, "HSE06-D3(BJ)": -1.61, "rev-vdW-DF2": -1.58, "RPBE": -1.48, "ωB97M-V": -1.59}, {"member": "F", "note": "Its own record lists a doubt. It counts from a form of the surface 0.24 eV below the prepared one. ", "r²SCAN+rVV10": -1.4, "CCSD(T) on a cluster": -1.33, "HSE06-D3(BJ)": -1.33, "rev-vdW-DF2": -1.33, "RPBE": -1.36, "ωB97M-V": -1.33}], "agreement": {"margin": 0.03, "all methods but CCSD(T) on a cluster and RPBE": {"on_each_member's_sign": {"agree": 2, "disagree": 0}, "on_each_pair's_order": {"agree": 1, "disagree": 0}}, "all methods": {"on_each_member's_sign": {"agree": 2, "disagree": 0}, "on_each_pair's_order": {"agree": 1, "disagree": 0}}, "HSE06-D3(BJ) against r²SCAN+rVV10": {"on_each_member's_sign": {"agree": 2, "disagree": 0}, "on_each_pair's_order": {"agree": 1, "disagree": 0}, "mean_difference": 0.06, "mean_absolute_difference_as_percent_of_the_mean_size": 3.9, "mean_absolute_difference_in_changes_between_members_as_percent_of_their_mean_size": 7.7}, "rev-vdW-DF2 against r²SCAN+rVV10": {"on_each_member's_sign": {"agree": 2, "disagree": 0}, "on_each_pair's_order": {"agree": 1, "disagree": 0}, "mean_difference": 0.075, "mean_absolute_difference_as_percent_of_the_mean_size": 4.9, "mean_absolute_difference_in_changes_between_members_as_percent_of_their_mean_size": 3.8}, "ωB97M-V against r²SCAN+rVV10": {"on_each_member's_sign": {"agree": 2, "disagree": 0}, "on_each_pair's_order": {"agree": 1, "disagree": 0}, "mean_difference": 0.07, "mean_absolute_difference_as_percent_of_the_mean_size": 4.6, "mean_absolute_difference_in_changes_between_members_as_percent_of_their_mean_size": 0.0}, "CCSD(T) on a cluster against r²SCAN+rVV10": {"on_each_member's_sign": {"agree": 2, "disagree": 0}, "on_each_pair's_order": {"agree": 1, "disagree": 0}, "mean_difference": 0.085, "mean_absolute_difference_as_percent_of_the_mean_size": 5.6, "mean_absolute_difference_in_changes_between_members_as_percent_of_their_mean_size": 11.5}, "RPBE against r²SCAN+rVV10": {"on_each_member's_sign": {"agree": 2, "disagree": 0}, "on_each_pair's_order": {"agree": 1, "disagree": 0}, "mean_difference": 0.11, "mean_absolute_difference_as_percent_of_the_mean_size": 7.2, "mean_absolute_difference_in_changes_between_members_as_percent_of_their_mean_size": 53.8}}}]}